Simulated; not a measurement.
{"formula": "KCdIn6", "space_group": "P4/mmm", "property": "orbital make-up of the electronic states", "method": {"name": "r²SCAN, with Löwdin's projections of the states", "program": "our DFT code", "known_error": "In our tests on 61 crystals, our DFT code and VASP agreed within 0.05 eV on a centre and 1 point on a share nine times in ten, but another choice of orbitals often changes a share by 10 to 60% of itself, and typically moves a centre by 0.1 eV, or by 0.3 for an early metal's d and 0.7 for a metal's p."}, "notes": ["Our DFT code projects the states on free atoms' orbitals, made orthogonal by Löwdin's method, and our own script averages over energy, so counts and shares are approximate.", "A shell's centre is the mean energy of the middle 80% of its filled states, over all its element's atoms, and its marks are the means around their 10% and 90% points. Its count includes its share of the bonds, so a formally empty shell has one too.", "In our tests against measurement (in arXiv:1505.05245 and arXiv:2007.11150), r²SCAN put the d states of Zn and Cd 1.6 to 3.2 eV too high.", "Energies are from the Fermi level, and states are counted down to −17 eV. A shell may have gaps between its marks, so its centre is a mean and needn't be a level. Weight in a distant band can pull a mark far out, and the centre too.", "Densities of states are of both spins, and are converged to about 5%, except beside narrow peaks and in dips. Those at the Fermi level are averaged over about 0.1 eV, so beside a steep edge they take in its tail.", "The empty d shell of K isn't projected on, though those of Ca, Sr and Ba are. So the other atoms' figures take in part of that weight, and can read up to about a fifth higher than they would beside one of those three.", "The rest of the states lies in shells that aren't named, such as most elements' outer s, or in no orbital, as between the atoms. Most metals' empty p shells aren't projected on, so their neighbours' counts and shares take in part of that weight.", "These states are calculated without spin–orbit coupling, which would split In 5p."], "structure": {"cell": {"a": 5.128, "c": 8.939}, "sites": [["K", "1a", 0, 0, 0], ["Cd", "1b", 0, 0, 0.5], ["In", "2h", 0.5, 0.5, 0.1593], ["In", "4i", 0, 0.5, 0.3272]], "relaxed_in": "r²SCAN", "starting_structure": "a calculated one from the Alexandria database"}, "values": {"filled_shells": {"K 3p": {"electrons_per_atom": 6.0, "centre_eV": -15.25, "lower_mark_eV": -15.3, "upper_mark_eV": -15.1}, "Cd 4d": {"electrons_per_atom": 9.9, "centre_eV": -9.45, "lower_mark_eV": -9.6, "upper_mark_eV": -9.3}, "In 5s": {"electrons_per_atom": 1.2, "centre_eV": -5.46, "lower_mark_eV": -8.4, "upper_mark_eV": -2.0}, "In 5p": {"electrons_per_atom": 2.1, "centre_eV": -2.86, "lower_mark_eV": -7.1, "upper_mark_eV": -0.6}}, "states_at_the_fermi_level_per_eV_per_atom": 0.28, "mean_states_per_eV_per_atom_in_ranges_from_the_fermi_level": {"−1.5 to 0 eV": 0.41, "−0.3 to 0 eV": 0.21, "0 to 0.3 eV": 0.35, "0 to 1.5 eV": 0.39}, "shares_at_the_fermi_level_percent": {"In 5p": 79, "In 5s": 14, "the rest": 7}, "states_at_the_fermi_level_per_eV_per_atom_of_its_element": {"Cd 4d": 0.006, "In 5s": 0.053, "In 5p": 0.3}}, "ground_state": {"method": "r²SCAN", "program": "our DFT code", "energy_above_hull_meV_per_atom": 0, "magnetic_order": "none"}, "notes_on_the_results": {"notes": ["Within 1.5 eV of the Fermi level the density of states, per eV and atom and averaged over about 0.1 eV, is highest (0.61) at +1.15 eV. Within 1.5 eV of the Fermi level it is lowest (0.19) at −0.15 eV."]}, "run_times": {"this_property": ["Our DFT code, r²SCAN single point with density of states (8 atoms, 196 k-points, 1,352-point k-mesh for the density of states): 25 s on 16 vCPUs (Intel Xeon)."]}}